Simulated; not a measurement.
{"formula": "TaNi8", "space_group": "I4/mmm", "property": "relaxed structure and formation energy", "method": {"name": "r²SCAN", "program": "dft", "known_error": "On magnetic metals in our tests, it missed measured formation enthalpies by 0.08 eV per atom and volumes by 2% on average. Its competing phases and elements may have used any of our builds. Put on one zero, their energies agreed within 0.13 meV per atom in nine of ten, but about one magnetic run in fifty ended in another state."}, "notes": ["A learned potential took the relaxation's first steps, and DFT finished it. No distortion of lower symmetry was looked for, except any that an order of spins or orbitals brings, so the crystal may be unstable against one.", "The values with spin–orbit coupling rest on a further run, with no atom moved and the spins started along c. All the others leave it out.", "The hull is built from a list of measured and predicted phases of these elements, in the same method. Most of those were relaxed by a learned potential and then loosely by DFT, which in a few left the potential's cell as it was.", "In our tests the cohesive energies of 22 transition metals missed by 0.4 eV per atom on average, and a compound carries its elements' errors in proportion.", "The states at the Fermi level are averaged over about 0.1 eV.", "A label such as Ni1 counts that element's sites, in the structure's order.", "The formation energy is relative to bcc Ta and ferromagnetic fcc Ni.", "Our list of phases has no other structure of this formula, so none was compared."], "caution": "Some of these results are doubtful; see the notes after them.", "values": {"formation_energy_eV_per_atom": -0.128, "energy_above_hull_meV_per_atom": 24, "cohesive_energy_eV_per_atom": 5.15, "band_gap_eV": 0.0, "states_at_fermi_level_per_eV_per_atom": 1.07, "unenhanced_sommerfeld_coefficient_mJ_per_K2_per_mol_of_atoms": 2.53, "density_g_per_cm3": 10.76, "volume_Å3_per_atom": 11.16, "magnetic_order": "ferromagnetic", "kind_of_order_is_decided_in_this_method": true, "net_moment_μB_per_formula_unit": 2.53, "formation_energy_with_spin_orbit_eV_per_atom": -0.13, "band_gap_with_spin_orbit_eV": 0.0, "states_at_fermi_level_with_spin_orbit_per_eV_per_atom": 1.05, "dimensions_of_bonding": 3, "is_polar": false, "nearest_neighbours_Å": {"Ni–Ni": 2.46, "Ta–Ni": 2.53}, "neighbours": {"Ta": "12 Ni (8 at 2.53 and 4 at 2.54 Å) [cuboctahedron]", "Ni1": "10 Ni at 2.46 to 2.56 Å and 2 Ta at 2.53 Å [cuboctahedron]", "Ni2": "11 Ni at 2.46 to 2.52 Å and 1 Ta at 2.54 Å [cuboctahedron]"}, "shortest_distances_of_other_pairs_Å": {"Ta–Ta": 3.54}, "lowest_mixture_of_other_formulas": [{"formula": "Ni", "share_of_atoms": 0.556}, {"formula": "TaNi3", "space_group": "I4/mmm", "share_of_atoms": 0.444, "formation_energy_eV_per_atom": -0.341, "structure_is_from": "the Materials Project"}], "energy_above_that_mixture_meV_per_atom": 24}, "structure": {"cell": {"a": 7.534, "c": 3.538}, "sites": [["Ta", "2a", 0, 0, 0], ["Ni", "8h", 0.3303, 0.3303, 0], ["Ni", "8i", 0.3369, 0, 0]], "relaxed_in": "r²SCAN", "before_relaxation": {"source": "a calculated one from the Alexandria database", "space_group": "I4/mmm", "cell": {"a": 7.605, "c": 3.587}, "sites": [["Ta", "2a", 0, 0, 0], ["Ni", "8h", 0.3302, 0.3302, 0], ["Ni", "8i", 0.3364, 0, 0]]}}, "notes_on_the_results": {"notes": ["The relaxed crystal is itself among the listed phases, one from Alexandria.", "DFT often gives a metal weak moments that the real one lacks, so this one's may not be real."]}, "run_times": {"relaxation_and_ground_state": ["The learned potential PET-OMat, first guess at the structure, which DFT may not use (9 atoms): 8 s on 4 vCPUs (AMD EPYC).", "r²SCAN single point, 6 runs (9 atoms): from 10 s (81 k-points, spin-polarised) to 33 s (1,029 k-points, spin-polarised) on 4 vCPUs (AMD EPYC), summing to 1.9 min.", "r²SCAN single point, 10 runs (spin-polarised): from 11 s (9 atoms, 1,296 k-points) to 62 s (18 atoms, 324 k-points, light settings) on 16 vCPUs (AMD EPYC), summing to 4.9 min.", "r²SCAN relaxation, 2 runs (9 atoms, spin-polarised, 5 steps): 12 s (375 k-points) and 66 s (1,296 k-points) on 16 vCPUs (AMD EPYC).", "r²SCAN single point (9 atoms, 648 k-points, spin-polarised, light settings): 87 s on 16 vCPUs (AMD EPYC).", "r²SCAN single point with band energies (9 atoms, 1,296 k-points, bands at 229 k-points, spin-polarised): 19 s on 16 vCPUs (AMD EPYC).", "r²SCAN single point with density of states (9 atoms, 192 k-points, 1,536-point k-mesh for the density of states, spin-polarised): 10 s on 16 vCPUs (AMD EPYC).", "r²SCAN+SOC single point with density of states (9 atoms, 192 k-points, 1,536-point k-mesh for the density of states): 33 s on 16 vCPUs (AMD EPYC).", "Together these used 2.4 vCPU-hours."]}}